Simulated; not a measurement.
{"formula": "Zn4MnS5", "space_group": "Cm", "property": "band gap and magnetic moments under pressure", "method": {"name": "r²SCAN, from cells of slightly less and more volume with the shape and atoms relaxed, at 0 K", "program": "dft", "known_error": "In our tests of r²SCAN on nine mostly stiff crystals without moments, the gap's dE/d ln V was on average 1.0 eV from the measured one and its dE/dP 7 meV per GPa, though a soft crystal's error per GPa can be many times that, and those tests say nothing of a magnet's slopes."}, "notes": ["The remaining notes are on the crystal's structure and ground state.", "r²SCAN can choose the wrong magnetic order, or give one to a crystal that really has none."], "caution": "The crystal's structure or ground state is in some doubt; see the notes after the results.", "structure": {"cell": {"a": 12.731, "b": 3.821, "c": 9.411, "beta": 119.36}, "sites": [["Zn", "2a", 0, 0, 0], ["Zn", "2a", 0.1998, 0, 0.7963], ["Zn", "2a", 0.403, 0, 0.606], ["Zn", "2a", 0.6042, 0, 0.4028], ["Mn", "2a", 0.8016, 0, 0.2006], ["S", "2a", 0.0068, 0, 0.2525], ["S", "2a", 0.1969, 0, 0.0427], ["S", "2a", 0.4002, 0, 0.8524], ["S", "2a", 0.6003, 0, 0.6488], ["S", "2a", 0.804, 0, 0.4582]], "relaxed_in": "r²SCAN", "starting_structure": "a guess, made by putting other elements into another crystal's structure, and relaxing or resizing it with learned potentials"}, "values": {"gap_slope_with_pressure_meV_per_GPa": 47.6, "gap_slope_with_log_volume_eV": -3.56, "least_direct_gap_slope_with_log_volume_eV": -3.56, "log_moment_slope_with_log_volume": 0.12, "hydrostatic_bulk_modulus_GPa": 74.7}, "ground_state": {"method": "r²SCAN", "program": "dft", "energy_above_hull_meV_per_atom": 9, "band_gap_eV": 2.58, "magnetic_order": "antiferromagnetic"}, "notes_on_the_results": {"notes": ["With 2% less and more volume (steps of 0.02 in ln V), and the shape and atoms relaxed, in the same magnetic order, the pressure changes by +1.56 and −1.43 GPa, which is a bulk modulus of 74.7 GPa. Each 1% of volume changes a by 0.33%, b by 0.35% and c by 0.33%, and the angles too.", "The r²SCAN gap changes by +70 meV when squeezed and by −73 meV when stretched, so dE/d ln V is −3.56 eV and dE/dP is 47.6 meV per GPa.", "The gap stays direct, so the least direct gap has nearly the same slope.", "The integral of the spin density's size, which is 0.49 μB per atom, changes by −0.25% when squeezed and by +0.23% when stretched, so d ln m/d ln V is 0.12.", "The remaining notes are on the crystal's structure and ground state.", "Without a U, the gap in r²SCAN of a compound with moments on an open d shell can be several times too narrow."]}, "run_times": {"this_property": ["r²SCAN relaxation in a fixed cell, 9 runs (20 atoms, 120 k-points, spin-polarised): from 54 s (1 step) to 5.0 min (4 steps) on 16 vCPUs, summing to 18 min.", "r²SCAN single point with band energies, 3 runs (20 atoms, 120 k-points, bands at 76 k-points, spin-polarised): 48 s to 2.4 min each on 16 vCPUs, summing to 4.7 min.", "Together these used 6.1 vCPU-hours."]}}